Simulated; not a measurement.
{"series": "A film of tetragonal (P4mm) BaTiO₃ (001), 17 cation planes thick, at the polar bulk's lattice, between Ir-ended IrAl(001) electrodes", "what_changes": "the film's endings", "about": "These values are gathered from the members' own records, and the series may have further members that aren't given here. A pair of members is compared in the methods that have both. The methods disagree on it if two put it in opposite orders, each by more than any stated margin, and it's otherwise too close to tell if one is within that margin. Signs are counted likewise. A percentage is null where the mean size is within the margin. Agreement between methods doesn't show that they're right.", "quantities": [{"quantity": "the electron barrier at the top electrode, with the polarisation pointing towards it, with HSE06's band edges, in eV", "methods_and_checks": ["Each is a shorted, periodic stack at 0 K, relaxed in r²SCAN+rVV10 in VASP from one domain, with interfaces that the learned potential PET-MAD proposed. The other methods are single points on that structure. The electrodes are strained onto the film, by amounts and in cells that can differ between members. An alloy is one ordered arrangement. A stack with an electrode of pure Fe, Co or Ni has collinear spin, and any other has no spin, even if it's magnetic. A barrier is the distance from the Fermi level to the film's band edge, extrapolated to its outermost cations along the straight line of the electrostatic potential at its middle's atoms, whose slope is the field. In a polar (001) fluorite that line is fitted with a tail from each face, which falls to 31% a plane, so its field is the one that the middle would have without the faces' distortions. The values with HSE06's edges are r²SCAN+rVV10's, moved by HSE06's shift of the edge in the film's bulk, so for one bulk their changes are r²SCAN+rVV10's own. These ideal interfaces miss our marks against measured ones, which are rough, oxidised and full of defects. Our 52 barriers with HSE06's edges are a mean of 0.6 eV (28%) off, counting three that we couldn't calculate as wholly wrong, and their changes between electrodes 0.47 eV (94%), with 71% of signs right. In GaN the Fermi level always came out too near the valence band, by up to 1.2 eV. In our own tests, HSE06 in the whole stack differed from its edges alone by a mean of 0.15 eV, and by up to 0.7 (25%). An electrode twice as thick moved two stacks' barriers by up to 0.07 eV (3%), and Quantum ESPRESSO matched VASP's PBEsol barriers to a mean of 0.01 eV (under 1%). Faces of nearly the same energy can have very different barriers, and the search can miss a lower one. Between HfO₂, Hf₀.₅Zr₀.₅O₂ and ZrO₂ on one electrode, beyond the usual shift between those films, 30% of the barriers differed by over 0.25 eV (14% of their mean), and the worst by 2.5 eV, which can reverse the change on switching. So such a difference may come from the face that was found, and not from the film or electrode."]}, {"quantity": "the electron barrier at the top electrode, with the polarisation pointing towards it, in eV", "methods_and_checks": ["Each is a shorted, periodic stack at 0 K, relaxed in r²SCAN+rVV10 in VASP from one domain, with interfaces that the learned potential PET-MAD proposed. The other methods are single points on that structure. The electrodes are strained onto the film, by amounts and in cells that can differ between members. An alloy is one ordered arrangement. A stack with an electrode of pure Fe, Co or Ni has collinear spin, and any other has no spin, even if it's magnetic. A barrier is the distance from the Fermi level to the film's band edge, extrapolated to its outermost cations along the straight line of the electrostatic potential at its middle's atoms, whose slope is the field. In a polar (001) fluorite that line is fitted with a tail from each face, which falls to 31% a plane, so its field is the one that the middle would have without the faces' distortions. These ideal interfaces miss our marks against measured ones, which are rough, oxidised and full of defects. Our 52 barriers with HSE06's edges are a mean of 0.6 eV (28%) off, counting three that we couldn't calculate as wholly wrong, and their changes between electrodes 0.47 eV (94%), with 71% of signs right. In GaN the Fermi level always came out too near the valence band, by up to 1.2 eV. In our own tests, HSE06 in the whole stack differed from its edges alone by a mean of 0.15 eV, and by up to 0.7 (25%). An electrode twice as thick moved two stacks' barriers by up to 0.07 eV (3%), and Quantum ESPRESSO matched VASP's PBEsol barriers to a mean of 0.01 eV (under 1%). Faces of nearly the same energy can have very different barriers, and the search can miss a lower one. Between HfO₂, Hf₀.₅Zr₀.₅O₂ and ZrO₂ on one electrode, beyond the usual shift between those films, 30% of the barriers differed by over 0.25 eV (14% of their mean), and the worst by 2.5 eV, which can reverse the change on switching. So such a difference may come from the face that was found, and not from the film or electrode."], "members": [{"member": "ending in BaO", "note": "It has doubts on the k-mesh. ", "r²SCAN+rVV10": 0.67, "RPBE": 0.57, "TASK": 0.75}, {"member": "ending in TiO₂", "note": "It has doubts on the k-mesh. ", "r²SCAN+rVV10": -0.24, "PBEsol": -0.25, "LDA": -0.25, "RPBE": -0.24, "TASK": -0.24}]}, {"quantity": "the electron barrier at the top electrode, with the polarisation pointing away from it, with HSE06's band edges, in eV", "methods_and_checks": ["Each is a shorted, periodic stack at 0 K, relaxed in r²SCAN+rVV10 in VASP from one domain, with interfaces that the learned potential PET-MAD proposed. The other methods are single points on that structure. The electrodes are strained onto the film, by amounts and in cells that can differ between members. An alloy is one ordered arrangement. A stack with an electrode of pure Fe, Co or Ni has collinear spin, and any other has no spin, even if it's magnetic. A barrier is the distance from the Fermi level to the film's band edge, extrapolated to its outermost cations along the straight line of the electrostatic potential at its middle's atoms, whose slope is the field. In a polar (001) fluorite that line is fitted with a tail from each face, which falls to 31% a plane, so its field is the one that the middle would have without the faces' distortions. The values with HSE06's edges are r²SCAN+rVV10's, moved by HSE06's shift of the edge in the film's bulk, so for one bulk their changes are r²SCAN+rVV10's own. These ideal interfaces miss our marks against measured ones, which are rough, oxidised and full of defects. Our 52 barriers with HSE06's edges are a mean of 0.6 eV (28%) off, counting three that we couldn't calculate as wholly wrong, and their changes between electrodes 0.47 eV (94%), with 71% of signs right. In GaN the Fermi level always came out too near the valence band, by up to 1.2 eV. In our own tests, HSE06 in the whole stack differed from its edges alone by a mean of 0.15 eV, and by up to 0.7 (25%). An electrode twice as thick moved two stacks' barriers by up to 0.07 eV (3%), and Quantum ESPRESSO matched VASP's PBEsol barriers to a mean of 0.01 eV (under 1%). Faces of nearly the same energy can have very different barriers, and the search can miss a lower one. Between HfO₂, Hf₀.₅Zr₀.₅O₂ and ZrO₂ on one electrode, beyond the usual shift between those films, 30% of the barriers differed by over 0.25 eV (14% of their mean), and the worst by 2.5 eV, which can reverse the change on switching. So such a difference may come from the face that was found, and not from the film or electrode."]}, {"quantity": "the electron barrier at the top electrode, with the polarisation pointing away from it, in eV", "methods_and_checks": ["Each is a shorted, periodic stack at 0 K, relaxed in r²SCAN+rVV10 in VASP from one domain, with interfaces that the learned potential PET-MAD proposed. The other methods are single points on that structure. The electrodes are strained onto the film, by amounts and in cells that can differ between members. An alloy is one ordered arrangement. A stack with an electrode of pure Fe, Co or Ni has collinear spin, and any other has no spin, even if it's magnetic. A barrier is the distance from the Fermi level to the film's band edge, extrapolated to its outermost cations along the straight line of the electrostatic potential at its middle's atoms, whose slope is the field. In a polar (001) fluorite that line is fitted with a tail from each face, which falls to 31% a plane, so its field is the one that the middle would have without the faces' distortions. These ideal interfaces miss our marks against measured ones, which are rough, oxidised and full of defects. Our 52 barriers with HSE06's edges are a mean of 0.6 eV (28%) off, counting three that we couldn't calculate as wholly wrong, and their changes between electrodes 0.47 eV (94%), with 71% of signs right. In GaN the Fermi level always came out too near the valence band, by up to 1.2 eV. In our own tests, HSE06 in the whole stack differed from its edges alone by a mean of 0.15 eV, and by up to 0.7 (25%). An electrode twice as thick moved two stacks' barriers by up to 0.07 eV (3%), and Quantum ESPRESSO matched VASP's PBEsol barriers to a mean of 0.01 eV (under 1%). Faces of nearly the same energy can have very different barriers, and the search can miss a lower one. Between HfO₂, Hf₀.₅Zr₀.₅O₂ and ZrO₂ on one electrode, beyond the usual shift between those films, 30% of the barriers differed by over 0.25 eV (14% of their mean), and the worst by 2.5 eV, which can reverse the change on switching. So such a difference may come from the face that was found, and not from the film or electrode."], "members": [{"member": "ending in BaO", "note": "It has doubts on the k-mesh. ", "r²SCAN+rVV10": -0.33, "PBEsol": -0.32, "LDA": -0.31, "RPBE": -0.31, "TASK": -0.32}, {"member": "ending in TiO₂", "note": "It has doubts on the k-mesh. ", "r²SCAN+rVV10": 0.29, "PBEsol": 0.2, "LDA": 0.18, "RPBE": 0.22, "TASK": 0.39}], "agreement": {"margin": 0.05, "all methods": {"on_each_member's_sign": {"agree": 2, "disagree": 0}, "on_each_pair's_order": {"disagree": 0}}, "PBEsol against r²SCAN+rVV10": {"on_each_member's_sign": {"agree": 2, "disagree": 0}, "on_each_pair's_order": {"disagree": 0}, "mean_difference": -0.04, "mean_absolute_difference_as_percent_of_the_mean_size": 16.1, "mean_absolute_difference_in_changes_between_members_as_percent_of_their_mean_size": 16.1}, "LDA against r²SCAN+rVV10": {"on_each_member's_sign": {"agree": 2, "disagree": 0}, "on_each_pair's_order": {"disagree": 0}, "mean_difference": -0.045, "mean_absolute_difference_as_percent_of_the_mean_size": 21.0, "mean_absolute_difference_in_changes_between_members_as_percent_of_their_mean_size": 21.0}, "RPBE against r²SCAN+rVV10": {"on_each_member's_sign": {"agree": 2, "disagree": 0}, "on_each_pair's_order": {"disagree": 0}, "mean_difference": -0.025, "mean_absolute_difference_as_percent_of_the_mean_size": 14.5, "mean_absolute_difference_in_changes_between_members_as_percent_of_their_mean_size": 14.5}, "TASK against r²SCAN+rVV10": {"on_each_member's_sign": {"agree": 2, "disagree": 0}, "on_each_pair's_order": {"disagree": 0}, "mean_difference": 0.055, "mean_absolute_difference_as_percent_of_the_mean_size": 17.7, "mean_absolute_difference_in_changes_between_members_as_percent_of_their_mean_size": 14.5}}}, {"quantity": "the upward polarisation in the film's middle, as a share of the bulk's at the same strain, after relaxing from the upward state", "methods_and_checks": ["Each is a shorted, periodic stack at 0 K, relaxed in r²SCAN+rVV10 in VASP from one domain, with interfaces that the learned potential PET-MAD proposed. The other methods are single points on that structure. The electrodes are strained onto the film, by amounts and in cells that can differ between members. An alloy is one ordered arrangement. A stack with an electrode of pure Fe, Co or Ni has collinear spin, and any other has no spin, even if it's magnetic. The barriers' changes on switching also miss our mark. Eight are a mean of 0.7 eV (130%) from measured ones, which is worse than guessing no change. SrRuO₃'s screening length on BaTiO₃ is 2.1 and 3.4 times two measured ones. An electrode twice as thick moved two stacks' changes by 0.05 eV (14 and 10%). Faces of nearly the same energy can have very different barriers, and the search can miss a lower one. Between HfO₂, Hf₀.₅Zr₀.₅O₂ and ZrO₂ on one electrode, beyond the usual shift between those films, 30% of the barriers differed by over 0.25 eV (14% of their mean), and the worst by 2.5 eV, which can reverse the change on switching. So such a difference may come from the face that was found, and not from the film or electrode."], "members": [{"member": "ending in BaO", "note": "It has doubts on the k-mesh. ", "r²SCAN+rVV10": 1.21}, {"member": "ending in TiO₂", "note": "It has doubts on the k-mesh. ", "r²SCAN+rVV10": 0.77}]}, {"quantity": "the top electrode's electron barrier with the polarisation pointing away from it, less that with it pointing towards it, in eV", "methods_and_checks": ["Each is a shorted, periodic stack at 0 K, relaxed in r²SCAN+rVV10 in VASP from one domain, with interfaces that the learned potential PET-MAD proposed. The other methods are single points on that structure. The electrodes are strained onto the film, by amounts and in cells that can differ between members. An alloy is one ordered arrangement. A stack with an electrode of pure Fe, Co or Ni has collinear spin, and any other has no spin, even if it's magnetic. A barrier is the distance from the Fermi level to the film's band edge, extrapolated to its outermost cations along the straight line of the electrostatic potential at its middle's atoms, whose slope is the field. In a polar (001) fluorite that line is fitted with a tail from each face, which falls to 31% a plane, so its field is the one that the middle would have without the faces' distortions. A cubic electrode on a perovskite starts from one registry in both polarities, and otherwise each polarity has its own lowest interfaces. A change in their bonding can outweigh the imperfect screening, and reverse the sign. The barriers' changes on switching also miss our mark. Eight are a mean of 0.7 eV (130%) from measured ones, which is worse than guessing no change. SrRuO₃'s screening length on BaTiO₃ is 2.1 and 3.4 times two measured ones. An electrode twice as thick moved two stacks' changes by 0.05 eV (14 and 10%). Faces of nearly the same energy can have very different barriers, and the search can miss a lower one. Between HfO₂, Hf₀.₅Zr₀.₅O₂ and ZrO₂ on one electrode, beyond the usual shift between those films, 30% of the barriers differed by over 0.25 eV (14% of their mean), and the worst by 2.5 eV, which can reverse the change on switching. So such a difference may come from the face that was found, and not from the film or electrode."]}, {"quantity": "the top electrode's effective screening length, in Å", "methods_and_checks": ["Each is a shorted, periodic stack at 0 K, relaxed in r²SCAN+rVV10 in VASP from one domain, with interfaces that the learned potential PET-MAD proposed. The other methods are single points on that structure. The electrodes are strained onto the film, by amounts and in cells that can differ between members. An alloy is one ordered arrangement. A stack with an electrode of pure Fe, Co or Ni has collinear spin, and any other has no spin, even if it's magnetic. A barrier is the distance from the Fermi level to the film's band edge, extrapolated to its outermost cations along the straight line of the electrostatic potential at its middle's atoms, whose slope is the field. In a polar (001) fluorite that line is fitted with a tail from each face, which falls to 31% a plane, so its field is the one that the middle would have without the faces' distortions. The effective screening length is ε₀ times the barrier's change on switching, over the displacement field's. A cubic electrode on a perovskite starts from one registry in both polarities, and otherwise each polarity has its own lowest interfaces. A change in their bonding can outweigh the imperfect screening, and reverse the sign. The barriers' changes on switching also miss our mark. Eight are a mean of 0.7 eV (130%) from measured ones, which is worse than guessing no change. SrRuO₃'s screening length on BaTiO₃ is 2.1 and 3.4 times two measured ones. An electrode twice as thick moved two stacks' changes by 0.05 eV (14 and 10%). Faces of nearly the same energy can have very different barriers, and the search can miss a lower one. Between HfO₂, Hf₀.₅Zr₀.₅O₂ and ZrO₂ on one electrode, beyond the usual shift between those films, 30% of the barriers differed by over 0.25 eV (14% of their mean), and the worst by 2.5 eV, which can reverse the change on switching. So such a difference may come from the face that was found, and not from the film or electrode."]}, {"quantity": "the field along the polarisation, in MV/cm", "methods_and_checks": ["Each is a shorted, periodic stack at 0 K, relaxed in r²SCAN+rVV10 in VASP from one domain, with interfaces that the learned potential PET-MAD proposed. The other methods are single points on that structure. The electrodes are strained onto the film, by amounts and in cells that can differ between members. An alloy is one ordered arrangement. A stack with an electrode of pure Fe, Co or Ni has collinear spin, and any other has no spin, even if it's magnetic. A barrier is the distance from the Fermi level to the film's band edge, extrapolated to its outermost cations along the straight line of the electrostatic potential at its middle's atoms, whose slope is the field. In a polar (001) fluorite that line is fitted with a tail from each face, which falls to 31% a plane, so its field is the one that the middle would have without the faces' distortions. A cubic electrode on a perovskite starts from one registry in both polarities, and otherwise each polarity has its own lowest interfaces. A change in their bonding can outweigh the imperfect screening, and reverse the sign. The barriers' changes on switching also miss our mark. Eight are a mean of 0.7 eV (130%) from measured ones, which is worse than guessing no change. SrRuO₃'s screening length on BaTiO₃ is 2.1 and 3.4 times two measured ones. An electrode twice as thick moved two stacks' changes by 0.05 eV (14 and 10%). Faces of nearly the same energy can have very different barriers, and the search can miss a lower one. Between HfO₂, Hf₀.₅Zr₀.₅O₂ and ZrO₂ on one electrode, beyond the usual shift between those films, 30% of the barriers differed by over 0.25 eV (14% of their mean), and the worst by 2.5 eV, which can reverse the change on switching. So such a difference may come from the face that was found, and not from the film or electrode."]}, {"quantity": "the electron barrier with the polarisation pointing away from the electrode, where HSE06 was also run in the whole stack, in eV", "methods_and_checks": ["Each is a shorted, periodic stack at 0 K, relaxed in r²SCAN+rVV10 in VASP from one domain, with interfaces that the learned potential PET-MAD proposed. The other methods are single points on that structure. The electrodes are strained onto the film, by amounts and in cells that can differ between members. An alloy is one ordered arrangement. A stack with an electrode of pure Fe, Co or Ni has collinear spin, and any other has no spin, even if it's magnetic. A barrier is the distance from the Fermi level to the film's band edge, extrapolated to its outermost cations along the straight line of the electrostatic potential at its middle's atoms, whose slope is the field. In a polar (001) fluorite that line is fitted with a tail from each face, which falls to 31% a plane, so its field is the one that the middle would have without the faces' distortions. The values with HSE06's edges are r²SCAN+rVV10's, moved by HSE06's shift of the edge in the film's bulk, so for one bulk their changes are r²SCAN+rVV10's own. These ideal interfaces miss our marks against measured ones, which are rough, oxidised and full of defects. Our 52 barriers with HSE06's edges are a mean of 0.6 eV (28%) off, counting three that we couldn't calculate as wholly wrong, and their changes between electrodes 0.47 eV (94%), with 71% of signs right. In GaN the Fermi level always came out too near the valence band, by up to 1.2 eV. In our own tests, HSE06 in the whole stack differed from its edges alone by a mean of 0.15 eV, and by up to 0.7 (25%). An electrode twice as thick moved two stacks' barriers by up to 0.07 eV (3%), and Quantum ESPRESSO matched VASP's PBEsol barriers to a mean of 0.01 eV (under 1%). Faces of nearly the same energy can have very different barriers, and the search can miss a lower one. Between HfO₂, Hf₀.₅Zr₀.₅O₂ and ZrO₂ on one electrode, beyond the usual shift between those films, 30% of the barriers differed by over 0.25 eV (14% of their mean), and the worst by 2.5 eV, which can reverse the change on switching. So such a difference may come from the face that was found, and not from the film or electrode."]}, {"quantity": "the electron barrier with the polarisation pointing towards the electrode, where HSE06 was also run in the whole stack, in eV", "methods_and_checks": ["Each is a shorted, periodic stack at 0 K, relaxed in r²SCAN+rVV10 in VASP from one domain, with interfaces that the learned potential PET-MAD proposed. The other methods are single points on that structure. The electrodes are strained onto the film, by amounts and in cells that can differ between members. An alloy is one ordered arrangement. A stack with an electrode of pure Fe, Co or Ni has collinear spin, and any other has no spin, even if it's magnetic. A barrier is the distance from the Fermi level to the film's band edge, extrapolated to its outermost cations along the straight line of the electrostatic potential at its middle's atoms, whose slope is the field. In a polar (001) fluorite that line is fitted with a tail from each face, which falls to 31% a plane, so its field is the one that the middle would have without the faces' distortions. The values with HSE06's edges are r²SCAN+rVV10's, moved by HSE06's shift of the edge in the film's bulk, so for one bulk their changes are r²SCAN+rVV10's own. These ideal interfaces miss our marks against measured ones, which are rough, oxidised and full of defects. Our 52 barriers with HSE06's edges are a mean of 0.6 eV (28%) off, counting three that we couldn't calculate as wholly wrong, and their changes between electrodes 0.47 eV (94%), with 71% of signs right. In GaN the Fermi level always came out too near the valence band, by up to 1.2 eV. In our own tests, HSE06 in the whole stack differed from its edges alone by a mean of 0.15 eV, and by up to 0.7 (25%). An electrode twice as thick moved two stacks' barriers by up to 0.07 eV (3%), and Quantum ESPRESSO matched VASP's PBEsol barriers to a mean of 0.01 eV (under 1%). Faces of nearly the same energy can have very different barriers, and the search can miss a lower one. Between HfO₂, Hf₀.₅Zr₀.₅O₂ and ZrO₂ on one electrode, beyond the usual shift between those films, 30% of the barriers differed by over 0.25 eV (14% of their mean), and the worst by 2.5 eV, which can reverse the change on switching. So such a difference may come from the face that was found, and not from the film or electrode."]}]}